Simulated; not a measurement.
{"formula": "TiMnRuSb", "space_group": "F-43m", "property": "Mössbauer parameters", "of": {"nucleus": "99Ru"}, "method": {"name": "r²SCAN", "program": "dft", "known_error": "In our tests its isomer shifts missed 11 measured ones by 0.06 mm/s on average, of a range of 1.9."}, "notes": ["The parameters are for atoms at rest. Velocities are for the γ ray of 89.4 keV.", "The isomer shift is against Ru metal, from the density at the nucleus by a straight line that is fitted to the measured shifts of 11 sites. Four of those are complex ions, which we calculated in salts of our own choice.", "The values leave out spin–orbit coupling."], "caution": "The crystal's structure or ground state is in some doubt; see the notes after the results.", "values": {"sites": {"Ru": {"isomer_shift_mm_per_s": -0.45, "quadrupole_coupling_mm_per_s": 0}}}, "structure": {"cell": {"a": 6.143}, "sites": [["Ti", "4a", 0, 0, 0], ["Mn", "4c", 0.25, 0.25, 0.25], ["Ru", "4d", 0.75, 0.75, 0.75], ["Sb", "4b", 0.5, 0.5, 0.5]], "relaxed_in": "r²SCAN", "starting_structure": "a calculated one from the Open Quantum Materials Database"}, "ground_state": {"method": "r²SCAN", "program": "dft", "energy_above_hull_meV_per_atom": 204, "magnetic_order": "none"}, "notes_on_the_results": {"notes": ["By Löwdin's projections, Ru's d orbitals hold 7.66 electrons. These counts move charge from anions to cations, so they compare only between sites with like neighbours, and to about 0.03 electron.", "The remaining notes are on the crystal's structure and ground state.", "In r²SCAN, a gap as narrow as this crystal's is often half the real one, or less."]}, "run_times": {"this_property": ["r²SCAN single point with electric field gradients (4 atoms, 9×9×9 k-mesh): 9 s on 4 vCPUs (AMD EPYC).", "r²SCAN single point (4 atoms, 9×9×9 k-mesh): 7 s on 4 vCPUs (AMD EPYC).", "Together these used 64 vCPU-seconds."]}}